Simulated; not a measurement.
{"formula": "MnRh3Ge2", "space_group": "P6_3/mmc", "property": "orbital make-up of the electronic states", "method": {"name": "r²SCAN, with Löwdin's projections of the states", "program": "our DFT code", "known_error": "In our tests on 61 crystals, our DFT code and VASP agreed within 0.05 eV on a centre and 1 point on a share nine times in ten, but another choice of orbitals often changes a share by 10 to 60% of itself, and typically moves a centre by 0.1 eV, or by 0.3 for an early metal's d and 0.7 for a metal's p."}, "notes": ["Our DFT code projects the states on free atoms' orbitals, made orthogonal by Löwdin's method, and our own script averages over energy, so counts and shares are approximate.", "A shell's centre is the mean energy of the middle 80% of its filled states, over all its element's atoms, and its marks are the means around their 10% and 90% points. Its count includes its share of the bonds, so a formally empty shell has one too.", "Energies are from the Fermi level, and states are counted down to −12 eV, or −17 for Ge 4s and Ge 4p. A shell may have gaps between its marks, so its centre is a mean and needn't be a level. Weight in a distant band can pull a mark far out, and the centre too.", "Densities of states are of both spins, and are converged to about 5%, except beside narrow peaks and in dips. Those at the Fermi level are averaged over about 0.1 eV, so beside a steep edge they take in its tail.", "The rest of the states lies in shells that aren't named, such as most elements' outer s, or in no orbital, as between the atoms. Most metals' empty p shells aren't projected on, so their neighbours' counts and shares take in part of that weight.", "The remaining notes are on the crystal's structure and ground state.", "r²SCAN can give a metal moments that are too large, or that the real one lacks, and can choose the wrong order."], "values": {"filled_shells": {"Mn 3d": {"electrons_per_atom": 5.4, "centre_eV": -3.1, "lower_mark_eV": -4.6, "upper_mark_eV": -1.3}, "Rh 4d": {"electrons_per_atom": 8.4, "centre_eV": -2.75, "lower_mark_eV": -5.2, "upper_mark_eV": -0.8}, "Ge 4s": {"electrons_per_atom": 1.4, "centre_eV": -9.53, "lower_mark_eV": -11.0, "upper_mark_eV": -4.2}, "Ge 4p": {"electrons_per_atom": 2.7, "centre_eV": -4.25, "lower_mark_eV": -6.5, "upper_mark_eV": -1.1}}, "states_at_the_fermi_level_per_eV_per_atom": 0.42, "mean_states_per_eV_per_atom_in_ranges_from_the_fermi_level": {"−1.5 to 0 eV": 0.92, "−0.3 to 0 eV": 0.46, "0 to 0.3 eV": 0.38, "0 to 1.5 eV": 0.36}, "shares_at_the_fermi_level_percent": {"Rh 4d": 53, "Ge 4p": 20, "Mn 3d": 9, "Ge 4s": 4, "the rest": 14}, "states_at_the_fermi_level_per_eV_per_atom_of_its_element": {"Mn 3d": 0.22, "Rh 4d": 0.44, "Ge 4s": 0.052, "Ge 4p": 0.25}}, "structure": {"cell": {"a": 4.197, "c": 11.43}, "sites": [["Mn", "2b", 0, 0, 0.25], ["Rh", "2a", 0, 0, 0], ["Rh", "4f", "1/3", "2/3", 0.1271], ["Ge", "4f", "1/3", "2/3", 0.598]], "relaxed_in": "r²SCAN", "starting_structure": "a calculated one from the Alexandria database"}, "ground_state": {"method": "r²SCAN", "program": "our DFT code", "energy_above_hull_meV_per_atom": 84, "magnetic_order": "antiferromagnetic"}, "notes_on_the_results": {"notes": ["Within 1.5 eV of the Fermi level the density of states, per eV and atom and averaged over about 0.1 eV, is highest (1.26) at −1.40 eV. Within 1.5 eV of the Fermi level it is lowest (0.24) at +0.90 eV."]}, "run_times": {"this_property": ["Our DFT code, r²SCAN single point with density of states (12 atoms, 300 k-points, 1,944-point k-mesh for the density of states, spin-polarised): 2.0 min on 16 vCPUs (Intel Xeon)."]}}